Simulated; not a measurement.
{"formula": "Ti3Ta4Nb4", "space_group": "C2/m", "property": "relaxed structure and formation energy", "method": {"name": "r²SCAN", "program": "dft", "known_error": "On alloys and other crystals with few anions or none in our tests, it missed measured formation enthalpies by 0.05 eV per atom and volumes by 1.5% on average. Its competing phases and elements may have used any of our builds. Put on one zero, their energies agreed within 0.13 meV per atom in nine of ten, but about one magnetic run in fifty ended in another state."}, "notes": ["A learned potential took the relaxation's first steps, and DFT finished it. No distortion of lower symmetry was looked for, except any that an order of spins or orbitals brings, so the crystal may be unstable against one.", "The values with spin–orbit coupling rest on a further run, with no atom moved. All the others leave it out.", "The hull is built from a list of measured and predicted phases of these elements, in the same method. Most of those were relaxed by a learned potential and then loosely by DFT, which in a few left the potential's cell as it was.", "In our tests the cohesive energies of 22 transition metals missed by 0.4 eV per atom on average, and a compound carries its elements' errors in proportion.", "The states at the Fermi level are averaged over about 0.1 eV.", "A label such as Ti1 counts that element's sites, in the structure's order.", "The formation energy is relative to ω-Ti (lower in r²SCAN than its usual form), bcc Ta and bcc Nb.", "Our list of phases has no other structure of this formula, so none was compared."], "values": {"formation_energy_eV_per_atom": 0.026, "energy_above_hull_meV_per_atom": 31, "cohesive_energy_eV_per_atom": 6.48, "band_gap_eV": 0.0, "states_at_fermi_level_per_eV_per_atom": 1.45, "unenhanced_sommerfeld_coefficient_mJ_per_K2_per_mol_of_atoms": 3.43, "density_g_per_cm3": 10.52, "volume_Å3_per_atom": 17.77, "magnetic_order": "none", "formation_energy_with_spin_orbit_eV_per_atom": 0.024, "band_gap_with_spin_orbit_eV": 0.0, "states_at_fermi_level_with_spin_orbit_per_eV_per_atom": 1.45, "dimensions_of_bonding": 3, "is_polar": false, "nearest_neighbours_Å": {"Nb–Nb": 2.76, "Ta–Nb": 2.79, "Ti–Nb": 2.83, "Ti–Ti": 2.85}, "neighbours": {"Ti1": "2 Ti at 2.85 Å, 8 Nb (4 at 2.86 and 4 at 3.24 Å) and 4 Ta (2 at 2.89 and 2 at 3.22 Å)", "Ti2": "6 Nb (3 at 2.83 to 2.85 and 3 at 3.31 to 3.33 Å), 2 Ti at 2.85 Å and 6 Ta at 2.90 to 3.20 Å", "Ta1": "6 Nb (3 at 2.79 to 2.80 and 3 at 3.37 to 3.41 Å), 2 Ta at 2.85 Å and 6 Ti at 2.89 to 3.22 Å", "Ta2": "6 Nb (3 at 2.82 to 2.84 and 3 at 3.32 to 3.35 Å), 6 Ta (2 at 2.85, 2 at 2.90 and 2 at 3.21 Å) and 2 Ti at 2.90 and 3.20 Å", "Nb1": "8 Ta (4 at 2.79 to 2.84 and 4 at 3.32 to 3.37 Å), 4 Ti (2 at 2.83 and 2 at 3.33 Å) and 2 Nb at 2.85 Å", "Nb2": "4 Nb (1 at 2.76, 2 at 2.85 and 1 at 3.35 Å), 4 Ta (2 at 2.80 and 2 at 3.41 Å) and 6 Ti (3 at 2.85 to 2.86 and 3 at 3.24 to 3.31 Å)"}, "lowest_mixture_of_other_formulas": [{"formula": "Ta2Nb3", "space_group": "C2/m", "share_of_atoms": 0.606, "formation_energy_eV_per_atom": -0.005, "structure_is_by_analogy": true}, {"formula": "Ti", "share_of_atoms": 0.273}, {"formula": "Ta", "space_group": "P-42_1m", "share_of_atoms": 0.121, "formation_energy_eV_per_atom": -0.01, "lies_below_the_elements_reference": true, "structure_is_from": "the Materials Project"}], "energy_above_that_mixture_meV_per_atom": 31}, "structure": {"cell": {"a": 29.55, "b": 4.647, "c": 2.853, "beta": 93.62}, "sites": [["Ti", "2a", 0, 0, 0], ["Ti", "4i", 0.364, 0, 0.8769], ["Ta", "4i", 0.0909, 0, 0.6855], ["Ta", "4i", 0.2729, 0, 0.2068], ["Nb", "4i", 0.1816, 0, 0.4646], ["Nb", "4i", 0.4552, 0, 0.6114]], "relaxed_in": "r²SCAN", "before_relaxation": {"source": "a calculated one from the Alexandria database", "space_group": "C2/m", "cell": {"a": 29.631, "b": 4.645, "c": 2.869, "beta": 93.77}, "sites": [["Ti", "2a", 0, 0, 0], ["Ti", "4i", 0.364, 0, 0.8792], ["Ta", "4i", 0.0907, 0, 0.6895], ["Ta", "4i", 0.2733, 0, 0.2031], ["Nb", "4i", 0.1815, 0, 0.4623], ["Nb", "4i", 0.455, 0, 0.615]]}}, "notes_on_the_results": {"notes": ["The relaxed crystal is itself among the listed phases, one from Alexandria.", "No lower state came from starting with parallel or opposed spins. The first, coarse run had moments, which died in the relaxation."]}, "run_times": {"relaxation_and_ground_state": ["The learned potential PET-MAD, first guess at the structure, which DFT may not use (11 atoms): 9 s on 4 vCPUs (AMD EPYC).", "r²SCAN single point, 5 runs (11 atoms): from 16 s (168 k-points, light settings) to 28 s (50 k-points, spin-polarised) on 4 vCPUs (AMD EPYC), summing to 95 s.", "r²SCAN single point, 18 runs: from 11 s (11 atoms, 168 k-points, spin-polarised, light settings) to 58 s (22 atoms, 120 k-points, spin-polarised, light settings) on 16 vCPUs, summing to 5.8 min.", "r²SCAN relaxation, 3 runs (11 atoms): from 30 s to 33 s (both of those: 192 k-points, spin-polarised, 7 steps) on 16 vCPUs (AMD EPYC), summing to 95 s.", "r²SCAN single point with band energies (11 atoms, 240 k-points, bands at 324 k-points): 22 s on 16 vCPUs (AMD EPYC).", "r²SCAN single point with density of states (11 atoms, 98 k-points, 784-point k-mesh for the density of states): 16 s on 16 vCPUs (AMD EPYC).", "r²SCAN+SOC single point with density of states (11 atoms, 98 k-points, 784-point k-mesh for the density of states): 39 s on 16 vCPUs (AMD EPYC).", "Together these used 2.4 vCPU-hours."]}}